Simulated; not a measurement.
{"formula": "Ba2MgSi2O7", "space_group": "P-42_1m", "property": "electronic permittivity and Born charges", "method": {"name": "HSE06 perturbation theory, with the ions held, on the structure from r²SCAN", "program": "dft", "known_error": "In our tests of HSE06 on 19 crystals without moments, the electronic permittivity was typically 2% from the measured one, and at worst 35% too low."}, "notes": ["The indices and the reflectance, at normal incidence, hold well below the gap and above the vibrations, and the polarisability is by Clausius and Mossotti's relation. A single permittivity is a mean over directions, and the single index and the reflectance follow from the mean electronic permittivity. The principal indices are listed lowest first, and the birefringence is their spread.", "Tensors have x along a and y in the plane of a and b, and a Born tensor is that of the atom at its site's listed position, with a row for each direction of the field. An element's sites are numbered in the structure's order.", "The structure's stability wasn't tested in HSE06.", "The remaining notes are on the crystal's structure and ground state.", "The gap in r²SCAN is typically 20 to 30% too narrow, by our tests."], "structure": {"cell": {"a": 8.214, "c": 5.424}, "sites": [["Ba", "4e", 0.1648, 0.6648, 0.4899], ["Mg", "2a", 0, 0, 0], ["Si", "4e", 0.3629, 0.8629, 0.0448], ["O", "2c", 0, 0.5, 0.8616], ["O", "4e", 0.3593, 0.8593, 0.7487], ["O", "8f", 0.0778, 0.1944, 0.8226]], "relaxed_in": "r²SCAN", "starting_structure": "a calculated one from the Materials Project"}, "values": {"electronic_permittivity": 2.73, "refractive_index": 1.65, "principal_refractive_indices": [1.642, 1.642, 1.67], "birefringence": 0.028, "reflectance_below_the_gap": 0.06, "electronic_polarisability_Å3_per_formula_unit": 16.0, "electronic_permittivity_tensor": [[2.7, 0, 0], [0, 2.7, 0], [0, 0, 2.79]], "born_charges_e": [{"site": "Ba", "mean": 2.6, "tensor": [[2.52, 0.38, -0.12], [0.38, 2.52, -0.12], [-0.02, -0.02, 2.77]]}, {"site": "Mg", "mean": 2.01, "tensor": [[2.22, -0.01, 0], [0.01, 2.22, 0], [0, 0, 1.6]]}, {"site": "Si", "mean": 2.93, "tensor": [[2.8, 0.13, 0.02], [0.13, 2.8, 0.02], [-0.03, -0.03, 3.19]]}, {"site": "O1", "mean": -1.97, "tensor": [[-2.11, 0.81, 0], [0.81, -2.11, 0], [0, 0, -1.68]]}, {"site": "O2", "mean": -1.9, "tensor": [[-1.62, -0.16, -0.07], [-0.16, -1.62, -0.07], [-0.03, -0.03, -2.46]]}, {"site": "O3", "mean": -1.83, "tensor": [[-1.72, -0.08, 0.05], [-0.16, -2.04, -0.19], [0.03, -0.13, -1.73]]}]}, "ground_state": {"method": "r²SCAN", "program": "dft", "energy_above_hull_meV_per_atom": 0, "magnetic_order": "none"}, "run_times": {"this_property": ["HSE06 single point (24 atoms, 8 k-points): 15 s on 16 vCPUs (AMD EPYC).", "HSE06 DFPT permittivity and Born charges with their ground state (24 atoms, 8 k-points): 3.7 min on 16 vCPUs (AMD EPYC).", "Together these used 64 vCPU-minutes."]}}